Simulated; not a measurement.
{"formula": "Na4ScNp3S8", "space_group": "R-3m", "property": "Mössbauer parameters", "of": {"nucleus": "237Np"}, "method": {"name": "r²SCAN", "program": "dft", "known_error": "In our tests its isomer shifts missed 6 measured ones by 6 mm/s on average, of a range of 92."}, "notes": ["The parameters are for atoms at rest. They are calculated with harder PAW data than usual. Velocities are for the γ ray of 59.54 keV. The coupling is eQVzz, for the ground level's tabulated quadrupole moment Q of +3886 mb (Stone, IAEA, INDC(NDS)-0833, 2021).", "The isomer shift is against NpAl₂, from the density at the nucleus by a straight line that is fitted to the measured shifts of 6 sites. So few sites, of which only one is in a metal, make the known error itself unsure. The one of Np(VI) was missed by 16 mm/s when it was left out of the fit. We haven't compared this nucleus's calculated couplings with measured ones.", "Spin–orbit coupling is left out, which can move the gradients at and beside Np. In our tests it moved some heavy elements' by next to nothing, and Bi's in Bi₂Se₃ by over half.", "The gradients are those of the magnetic state, whose order, uneven filling of the orbitals or slight distortion can give a site a gradient or an asymmetry that the structure's symmetry forbids.", "The remaining notes are on the crystal's structure and ground state.", "A partly filled 5f shell has several states in r²SCAN, and a calculation can end in one that is up to 0.1 eV per atom above the lowest, with another gap and another ranking of the magnetic orders.", "The ground state's moments on neptunium are the spins alone, without the orbital moments that spin–orbit coupling brings. The real moments on neptunium, and their order, may be quite different, or they may vanish.", "r²SCAN puts the filled 5f levels of neptunium too high and the empty ones too low, so the real gap may be much wider than r²SCAN's.", "The ground state's two gaps alone don't show whether spin–orbit coupling has inverted the bands.", "With spin–orbit coupling a gap in r²SCAN is usually too narrow, unless the bands are inverted, so it needn't be nearer the real one than the gap without.", "r²SCAN can choose the wrong magnetic order, or give one to a crystal that really has none."], "caution": "The crystal's structure or ground state is in some doubt; see the notes after the results.", "values": {"sites": {"Np": {"isomer_shift_mm_per_s": 20, "quadrupole_coupling_mm_per_s": null}}}, "structure": {"cell": {"a": 8.046, "c": 19.771}, "sites": [["Na", "3a", 0, 0, 0], ["Na", "9e", 0.5, 0, 0], ["Sc", "3b", 0, 0, 0.5], ["Np", "9d", 0.5, 0, 0.5], ["S", "6c", 0, 0, 0.2448], ["S", "18h", 0.1582, 0.8418, 0.5753]], "relaxed_in": "r²SCAN", "starting_structure": "a calculated one from the Alexandria database"}, "ground_state": {"method": "r²SCAN", "program": "dft", "energy_above_hull_meV_per_atom": 14, "magnetic_order": "ferromagnetic", "kind_of_order_is_decided_in_this_method": false}, "notes_on_the_results": {"notes": ["At Np the calculation gives a quadrupole coupling eQVzz of +34.10 mm/s, from Vzz = +17.4 at 72° to its shortest bond (to S) and η = 0.18, with Vzz in 10²¹ V/m².", "No quadrupole coupling is given as a value, since the f shell may be partly filled, and this calculation can't be relied on for which of its orbitals are filled.", "No hyperfine field is given, since at Np it usually comes mostly from the 5f electrons' orbital moment, which needs spin–orbit coupling.", "The remaining notes are on the crystal's structure and ground state.", "The magnetic order is undecided, since the lowest states are too close to rank with confidence.", "The gap depends on the order: in r²SCAN and on the same k-points, another state, with opposed spins and no net moment, has a gap that is 0.12 eV wider."]}, "run_times": {"this_property": ["r²SCAN single point with electric field gradients (16 atoms, 128 k-points, spin-polarised, 800 eV cutoff): 3.8 min on 16 vCPUs (Intel Xeon)."]}}